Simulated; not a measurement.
{"material": "β-Al₀.₇₅Ga₁.₂₅O₃/β-Al₁.₅Ga₀.₅O₃ on β-Al₁.₅Ga₀.₅O₃(010)", "family": "junctions of β-Ga₂O₃'s alloys", "design": {"substrate": "beta-Al1.5Ga0.5O3", "face": "010", "first": "beta-Al0.75Ga1.25O3", "second": "beta-Al1.5Ga0.5O3"}, "junction": "β-Al₀.₇₅Ga₁.₂₅O₃/β-Al₁.₅Ga₀.₅O₃ on β-Al₁.₅Ga₀.₅O₃(010)", "structure": "β-gallia", "substrate": "β-Al₁.₅Ga₀.₅O₃", "face": "(010)", "method": {"program": "dft", "version": "0.2.0 for most permittivities and relaxations of superlattices", "settings": "PAW at 520 eV. Each layer is relaxed in r²SCAN as a strained bulk crystal. Its band edges are those of a dielectric-dependent hybrid, which is PBE0 with its share of exact exchange set once to the inverse of the layer's electronic permittivity in r²SCAN. r²SCAN adds the shifts from a finer k-mesh and from spin–orbit coupling. The potentials at the atoms of an r²SCAN superlattice line up the two layers, whose middles are held while the interfaces relax, and the barriers are the mean of its two interfaces'."}, "check_against_measurements": {"summary": "The barrier for electrons was compared with 10 measured junctions of β-(Al,Ga)₂O₃ on β-Ga₂O₃ (Bhuiyan et al., 2020, 2021 and 2023; Wakabayashi et al., 2018), each a valence offset from photoemission plus measured gaps, with up to 52% Al, which was rounded to eighths. Its mean error was 0.07 eV in a value and 0.12 eV in a change between two junctions, but nine of the ten come from one laboratory and are uncertain by 0.15 to 0.2 eV, and four are on (100), which isn't offered here since its calculated value depends by up to 0.2 eV on where the alloy's cell is cut. The barrier for holes, on which the type of alignment rests, failed its check, and the face's effect, alloys with In or more Al, other substrates and the gaps are unchecked.", "properties": {"barrier for electrons": {"bar": "met", "least_change_taken_as_resolved": "0.2 eV"}}, "failed": {"barrier for holes": "an error in a change of 0.133 eV, against a bar of 0.06 and 0.125 for predicting no change"}}, "warnings": "An alloy is one small ordered cell, the interfaces are undoped, and the atoms don't vibrate. Whether a layer could be grown, or would relax its strain, separate or take another structure, is untested.", "definitions": "The barrier for electrons is the second layer's conduction edge less the first's, and that for holes is the first's valence edge less the second's. Of the four methods, the last is the result, and the only one that the check against measurements speaks of. The substrate only sets the lattice in the plane. Strain is positive under tension, against a lattice that in an alloy is interpolated linearly between calculated ones.", "barriers_from_the_first_layer_into_the_second_eV": {"r²SCAN": {"electrons": 0.7, "holes": -0.072}, "HSE06": {"electrons": 0.66, "holes": -0.037}, "dielectric-dependent hybrid": {"electrons": 0.759, "holes": 0.151}, "that hybrid with spin–orbit coupling": {"electrons": 0.759, "holes": 0.151}}, "calculated_alignment": "straddling (type I)", "layers": [{"material": "β-Al₀.₇₅Ga₁.₂₅O₃", "is_an_ordered_model_of_an_alloy": true, "strains_along_the_cell_vectors_in_the_plane_percent": [-1.24, -1.38], "principal_strains_in_the_plane_percent": [-1.44, -1.22], "strain_along_the_growth_percent": 0.16, "mean_bonds_A": {"Al–O": 1.922, "Ga–O": 1.974, "Ga–O in tetrahedra": 1.831}, "electronic_permittivity_r2scan": 3.43, "share_of_exact_exchange": 0.292, "orbitals_of_the_edges_r2scan": {"valence": {"O 2p": 0.984, "Ga 3d": 0.012}, "conduction": {"O 2s": 0.315, "O 2p": 0.052, "Al 3s": 0.128, "Ga 4s": 0.496, "Ga 4p": 0.006}}, "gap_eV": {"r²SCAN": 3.843, "HSE06": 4.982, "dielectric-dependent hybrid": 6.154, "that hybrid with spin–orbit coupling": 6.154}, "structure_before_relaxing_A": {"symbols": ["O", "O", "O", "O", "O", "O", "O", "O", "O", "O", "O", "O", "Al", "Al", "Al", "Ga", "Ga", "Ga", "Ga", "Ga"], "cell": [[5.667, 0.0, 0.0], [-2.881247, 11.565508, 0.0], [0.0, 0.0, 3.0151]], "positions": [[0.147964, 1.908309, 0.0], [2.692065, 2.000833, 0.0], [0.027321, 5.736492, 0.0], [2.758433, 5.829016, 0.0], [0.093688, 9.564675, 0.0], [2.637789, 9.657199, 0.0], [4.199056, 0.046262, 1.50755], [1.534311, 3.781921, 1.50755], [4.078412, 3.874445, 1.50755], [-1.292659, 7.691063, 1.50755], [1.251442, 7.783587, 1.50755], [-1.413303, 11.519246, 1.50755], [2.907938, 3.932273, 0.0], [-0.122185, 7.633235, 0.0], [1.318439, 1.850481, 1.50755], [1.467315, 9.715027, 1.50755], [4.245953, 1.040896, 0.0], [-1.4602, 10.524612, 0.0], [-0.019576, 4.741858, 1.50755], [2.805329, 6.82365, 1.50755]]}, "structure_after_relaxing_A": {"symbols": ["O", "O", "O", "O", "O", "O", "O", "O", "O", "O", "O", "O", "Al", "Al", "Al", "Ga", "Ga", "Ga", "Ga", "Ga"], "cell": [[5.667, 0.0, 0.0], [-2.881247, 11.565508, 0.0], [0.0, 0.0, 2.995795]], "positions": [[0.198869, 1.946135, 0.0], [2.666109, 2.037856, 0.0], [0.004401, 5.77356, 0.0], [2.765308, 5.751529, 0.0], [0.077897, 9.519881, 0.0], [2.665978, 9.621855, 0.0], [4.209661, 0.052058, 1.497897], [1.554551, 3.769578, 1.497897], [4.035349, 3.84985, 1.497897], [-1.263123, 7.665902, 1.497897], [1.209861, 7.740496, 1.497897], [-1.41824, 11.608412, 1.497897], [2.885907, 3.925912, 0.0], [-0.12513, 7.612069, 0.0], [1.341291, 1.883122, 1.497897], [1.462964, 9.707962, 1.497897], [4.261246, 1.099348, 0.0], [-1.446157, 10.560284, 0.0], [-0.035524, 4.727478, 1.497897], [2.806315, 6.801794, 1.497897]]}}, {"material": "β-Al₁.₅Ga₀.₅O₃", "is_an_ordered_model_of_an_alloy": true, "strains_along_the_cell_vectors_in_the_plane_percent": [0.0, 0.0], "principal_strains_in_the_plane_percent": [0.0, 0.0], "strain_along_the_growth_percent": -0.4, "mean_bonds_A": {"Al–O": 1.926, "Al–O in tetrahedra": 1.77, "Ga–O in tetrahedra": 1.836}, "electronic_permittivity_r2scan": 3.15, "share_of_exact_exchange": 0.317, "orbitals_of_the_edges_r2scan": {"valence": {"O 2p": 0.98, "Al 3p": 0.01}, "conduction": {"O 2s": 0.3, "O 2p": 0.087, "Al 3s": 0.254, "Al 3p": 0.016, "Ga 4s": 0.34}}, "gap_eV": {"r²SCAN": 4.471, "HSE06": 5.606, "dielectric-dependent hybrid": 7.064, "that hybrid with spin–orbit coupling": 7.064}, "structure_before_relaxing_A": {"symbols": ["O", "O", "O", "O", "O", "O", "O", "O", "O", "O", "O", "O", "Al", "Al", "Al", "Al", "Al", "Al", "Ga", "Ga"], "cell": [[5.667, 0.0, 0.0], [-2.881247, 11.565508, 0.0], [0.0, 0.0, 2.942]], "positions": [[0.147964, 1.908309, 0.0], [2.692065, 2.000833, 0.0], [0.027321, 5.736492, 0.0], [2.758433, 5.829016, 0.0], [0.093688, 9.564675, 0.0], [2.637789, 9.657199, 0.0], [4.199056, 0.046262, 1.471], [1.534311, 3.781921, 1.471], [4.078412, 3.874445, 1.471], [-1.292659, 7.691063, 1.471], [1.251442, 7.783587, 1.471], [-1.413303, 11.519246, 1.471], [2.907938, 3.932273, 0.0], [-0.122185, 7.633235, 0.0], [1.318439, 1.850481, 1.471], [1.467315, 9.715027, 1.471], [4.245953, 1.040896, 0.0], [-1.4602, 10.524612, 0.0], [-0.019576, 4.741858, 1.471], [2.805329, 6.82365, 1.471]]}, "structure_after_relaxing_A": {"symbols": ["O", "O", "O", "O", "O", "O", "O", "O", "O", "O", "O", "O", "Al", "Al", "Al", "Al", "Al", "Al", "Ga", "Ga"], "cell": [[5.667, 0.0, 0.0], [-2.881247, 11.565508, 0.0], [0.0, 0.0, 2.930241]], "positions": [[0.162667, 1.8272, 0.0], [2.708492, 1.967221, 0.0], [0.027198, 5.819328, -0.0], [2.758555, 5.74618, 0.0], [0.077261, 9.598287, -0.0], [2.623086, 9.738308, -0.0], [4.198749, 0.071037, 1.465121], [1.543709, 3.716749, 1.465121], [4.049428, 3.843397, 1.465121], [-1.263675, 7.722111, 1.465121], [1.242045, 7.848759, 1.465121], [-1.412996, 11.494471, 1.465121], [2.879989, 3.889404, 0.0], [-0.094235, 7.676104, -0.0], [1.337631, 1.789571, 1.465121], [1.448122, 9.775937, 1.465121], [4.25369, 1.042102, -0.0], [-1.467937, 10.523406, 0.0], [-0.022983, 4.72872, 1.465121], [2.808737, 6.836788, 1.465121]]}}], "superlattice": {"thicknesses_A": {"β-Al₀.₇₅Ga₁.₂₅O₃": 10.5, "β-Al₁.₅Ga₀.₅O₃": 10.3}, "atoms_held": [2, 5, 9, 12, 16, 19, 22, 25, 29, 32, 36, 39, 44, 47, 50, 53, 58, 61, 64, 67, 71, 74, 78, 81, 85, 88, 93, 96, 100, 103, 107, 110, 113, 116, 121, 124, 127, 130, 135, 138], "structure_before_relaxing_A": {"symbols": ["O", "O", "O", "O", "O", "O", "O", "O", "O", "O", "O", "O", "O", "O", "O", "O", "O", "O", "O", "O", "O", "O", "O", "O", "O", "O", "O", "O", "O", "O", "O", "O", "O", "O", "O", "O", "O", "O", "O", "O", "O", "O", "Al", "Al", "Al", "Al", "Al", "Al", "Al", "Al", "Al", "Al", "Ga", "Ga", "Ga", "Ga", "Ga", "Ga", "Ga", "Ga", "Ga", "Ga", "Ga", "Ga", "Ga", "Ga", "Ga", "Ga", "Ga", "Ga", "O", "O", "O", "O", "O", "O", "O", "O", "O", "O", "O", "O", "O", "O", "O", "O", "O", "O", "O", "O", "O", "O", "O", "O", "O", "O", "O", "O", "O", "O", "O", "O", "O", "O", "O", "O", "O", "O", "O", "O", "O", "O", "Al", "Al", "Al", "Al", "Al", "Al", "Al", "Al", "Al", "Al", "Al", "Al", "Al", "Al", "Al", "Al", "Al", "Al", "Al", "Al", "Al", "Ga", "Ga", "Ga", "Ga", "Ga", "Ga", "Ga"], "cell": [[5.667, 0.0, 0.0], [-2.881247, 11.565508, 0.0], [0.0, 0.0, 20.741126]], "positions": [[0.198869, 1.946135, 0.0], [0.198869, 1.946135, 2.995795], [0.198869, 1.946135, 5.99159], [0.198869, 1.946135, 8.987385], [2.666109, 2.037856, 2.995795], [2.666109, 2.037856, 5.99159], [2.666109, 2.037856, 8.987385], [0.004401, 5.77356, 0.0], [0.004401, 5.77356, 2.995795], [0.004401, 5.77356, 5.99159], [0.004401, 5.77356, 8.987385], [2.765308, 5.751529, 2.995795], [2.765308, 5.751529, 5.99159], [2.765308, 5.751529, 8.987385], [0.077897, 9.519881, 0.0], [0.077897, 9.519881, 2.995795], [0.077897, 9.519881, 5.99159], [0.077897, 9.519881, 8.987385], [2.665978, 9.621855, 2.995795], [2.665978, 9.621855, 5.99159], [2.665978, 9.621855, 8.987385], [4.209661, 0.052058, 1.497897], [4.209661, 0.052058, 4.493692], [4.209661, 0.052058, 7.489487], [1.554551, 3.769578, 1.497897], [1.554551, 3.769578, 4.493692], [1.554551, 3.769578, 7.489487], [1.554551, 3.769578, 10.485282], [4.035349, 3.84985, 1.497897], [4.035349, 3.84985, 4.493692], [4.035349, 3.84985, 7.489487], [-1.263123, 7.665902, 1.497897], [-1.263123, 7.665902, 4.493692], [-1.263123, 7.665902, 7.489487], [-1.263123, 7.665902, 10.485282], [1.209861, 7.740496, 1.497897], [1.209861, 7.740496, 4.493692], [1.209861, 7.740496, 7.489487], [1.463007, 0.042904, 1.497897], [1.463007, 0.042904, 4.493692], [1.463007, 0.042904, 7.489487], [1.463007, 0.042904, 10.485282], [2.885907, 3.925912, 0.0], [2.885907, 3.925912, 2.995795], [2.885907, 3.925912, 5.99159], [2.885907, 3.925912, 8.987385], [-0.12513, 7.612069, 2.995795], [-0.12513, 7.612069, 5.99159], [-0.12513, 7.612069, 8.987385], [1.341291, 1.883122, 1.497897], [1.341291, 1.883122, 4.493692], [1.341291, 1.883122, 7.489487], [1.462964, 9.707962, 1.497897], [1.462964, 9.707962, 4.493692], [1.462964, 9.707962, 7.489487], [1.462964, 9.707962, 10.485282], [4.261246, 1.099348, 0.0], [4.261246, 1.099348, 2.995795], [4.261246, 1.099348, 5.99159], [4.261246, 1.099348, 8.987385], [-1.446157, 10.560284, 2.995795], [-1.446157, 10.560284, 5.99159], [-1.446157, 10.560284, 8.987385], [-0.035524, 4.727478, 1.497897], [-0.035524, 4.727478, 4.493692], [-0.035524, 4.727478, 7.489487], [2.806315, 6.801794, 1.497897], [2.806315, 6.801794, 4.493692], [2.806315, 6.801794, 7.489487], [2.806315, 6.801794, 10.485282], [0.162667, 1.8272, 11.950403], [0.162667, 1.8272, 14.880644], [0.162667, 1.8272, 17.810885], [2.708492, 1.967221, 11.950403], [2.708492, 1.967221, 14.880644], [2.708492, 1.967221, 17.810885], [2.708492, 1.967221, -0.0], [0.027198, 5.819328, 11.950403], [0.027198, 5.819328, 14.880644], [0.027198, 5.819328, 17.810885], [2.758555, 5.74618, 11.950403], [2.758555, 5.74618, 14.880644], [2.758555, 5.74618, 17.810885], [2.758555, 5.74618, -0.0], [0.077261, 9.598287, 11.950403], [0.077261, 9.598287, 14.880644], [0.077261, 9.598287, 17.810885], [2.623086, 9.738308, 11.950403], [2.623086, 9.738308, 14.880644], [2.623086, 9.738308, 17.810885], [2.623086, 9.738308, -0.0], [4.198749, 0.071037, 10.485283], [4.198749, 0.071037, 13.415524], [4.198749, 0.071037, 16.345765], [4.198749, 0.071037, 19.276006], [1.543709, 3.716749, 13.415524], [1.543709, 3.716749, 16.345765], [1.543709, 3.716749, 19.276006], [4.049428, 3.843397, 10.485283], [4.049428, 3.843397, 13.415524], [4.049428, 3.843397, 16.345765], [4.049428, 3.843397, 19.276006], [-1.263675, 7.722111, 13.415524], [-1.263675, 7.722111, 16.345765], [-1.263675, 7.722111, 19.276006], [1.242045, 7.848759, 10.485283], [1.242045, 7.848759, 13.415524], [1.242045, 7.848759, 16.345765], [1.242045, 7.848759, 19.276006], [-1.412996, 11.494471, 13.415524], [-1.412996, 11.494471, 16.345765], [-1.412996, 11.494471, 19.276006], [2.879989, 3.889404, 11.950403], [2.879989, 3.889404, 14.880644], [2.879989, 3.889404, 17.810885], [-0.094235, 7.676104, 11.950403], [-0.094235, 7.676104, 14.880644], [-0.094235, 7.676104, 17.810885], [-0.094235, 7.676104, -0.0], [1.337631, 1.789571, 10.485283], [1.337631, 1.789571, 13.415524], [1.337631, 1.789571, 16.345765], [1.337631, 1.789571, 19.276006], [1.448122, 9.775937, 13.415524], [1.448122, 9.775937, 16.345765], [1.448122, 9.775937, 19.276006], [4.25369, 1.042102, 11.950403], [4.25369, 1.042102, 14.880644], [4.25369, 1.042102, 17.810885], [-1.467937, 10.523406, 11.950403], [-1.467937, 10.523406, 14.880644], [-1.467937, 10.523406, 17.810885], [-1.467937, 10.523406, -0.0], [-0.022983, 4.72872, 10.485283], [-0.022983, 4.72872, 13.415524], [-0.022983, 4.72872, 16.345765], [-0.022983, 4.72872, 19.276006], [2.808737, 6.836788, 13.415524], [2.808737, 6.836788, 16.345765], [2.808737, 6.836788, 19.276006]]}, "structure_after_relaxing_A": {"symbols": ["O", "O", "O", "O", "O", "O", "O", "O", "O", "O", "O", "O", "O", "O", "O", "O", "O", "O", "O", "O", "O", "O", "O", "O", "O", "O", "O", "O", "O", "O", "O", "O", "O", "O", "O", "O", "O", "O", "O", "O", "O", "O", "Al", "Al", "Al", "Al", "Al", "Al", "Al", "Al", "Al", "Al", "Ga", "Ga", "Ga", "Ga", "Ga", "Ga", "Ga", "Ga", "Ga", "Ga", "Ga", "Ga", "Ga", "Ga", "Ga", "Ga", "Ga", "Ga", "O", "O", "O", "O", "O", "O", "O", "O", "O", "O", "O", "O", "O", "O", "O", "O", "O", "O", "O", "O", "O", "O", "O", "O", "O", "O", "O", "O", "O", "O", "O", "O", "O", "O", "O", "O", "O", "O", "O", "O", "O", "O", "Al", "Al", "Al", "Al", "Al", "Al", "Al", "Al", "Al", "Al", "Al", "Al", "Al", "Al", "Al", "Al", "Al", "Al", "Al", "Al", "Al", "Ga", "Ga", "Ga", "Ga", "Ga", "Ga", "Ga"], "cell": [[5.667, 0.0, 0.0], [-2.881247, 11.565508, 0.0], [0.0, 0.0, 20.741126]], "positions": [[0.197158, 1.914414, 0.013994], [0.20741, 1.928049, 2.993223], [0.198869, 1.946135, 5.99159], [0.208107, 1.920578, 8.984792], [2.663207, 2.029451, 2.996475], [2.666109, 2.037856, 5.99159], [2.663145, 2.024096, 8.978407], [0.014423, 5.801686, 0.02438], [0.006571, 5.784485, 2.999892], [0.004401, 5.77356, 5.99159], [0.008409, 5.78503, 8.977264], [2.762302, 5.751498, 2.997924], [2.765308, 5.751529, 5.99159], [2.761953, 5.747799, 8.975912], [0.054588, 9.577071, -0.025118], [0.082776, 9.52587, 3.000065], [0.077897, 9.519881, 5.99159], [0.087667, 9.532455, 8.980947], [2.667721, 9.627093, 2.991469], [2.665978, 9.621855, 5.99159], [2.662083, 9.638412, 8.990688], [4.198597, 0.055561, 1.510917], [4.209661, 0.052058, 4.493692], [4.210565, 0.055118, 7.489736], [1.551036, 3.758691, 1.503657], [1.554551, 3.769578, 4.493692], [1.552844, 3.766564, 7.490063], [1.549529, 3.743364, 10.479732], [4.03886, 3.850507, 1.51228], [4.035349, 3.84985, 4.493692], [4.036978, 3.84635, 7.484882], [-1.265663, 7.692626, 1.507103], [-1.263123, 7.665902, 4.493692], [-1.264121, 7.672276, 7.485168], [-1.265563, 7.696122, 10.462146], [1.217891, 7.768626, 1.489482], [1.209861, 7.740496, 4.493692], [1.211352, 7.743736, 7.487028], [1.456703, -0.010277, 1.440394], [1.463007, 0.042904, 4.493692], [1.466058, 0.03845, 7.490009], [1.465406, -0.016212, 10.528938], [2.879823, 3.91473, 0.025503], [2.881741, 3.921994, 2.997683], [2.885907, 3.925912, 5.99159], [2.881752, 3.916046, 8.975395], [-0.123994, 7.627102, 3.003114], [-0.12513, 7.612069, 5.99159], [-0.117572, 7.628103, 8.974333], [1.344413, 1.849622, 1.496585], [1.341291, 1.883122, 4.493692], [1.342942, 1.875551, 7.487491], [1.477569, 9.727421, 1.479144], [1.462964, 9.707962, 4.493692], [1.463735, 9.714753, 7.488864], [1.472385, 9.745954, 10.496886], [4.258161, 1.071241, -0.003868], [4.261982, 1.101326, 3.001234], [4.261246, 1.099348, 5.99159], [4.261566, 1.095518, 8.991925], [-1.441992, 10.565967, 2.984698], [-1.446157, 10.560284, 5.99159], [-1.441666, 10.560659, 8.99143], [-0.031983, 4.731437, 1.507806], [-0.035524, 4.727478, 4.493692], [-0.035824, 4.727678, 7.48661], [2.810068, 6.811415, 1.511107], [2.806315, 6.801794, 4.493692], [2.80715, 6.805586, 7.483606], [2.810599, 6.81239, 10.459572], [0.16222, 1.864789, 11.95143], [0.162667, 1.8272, 14.880644], [0.160903, 1.838188, 17.812566], [2.709716, 1.988819, 11.944796], [2.708492, 1.967221, 14.880644], [2.709638, 1.974641, 17.817275], [2.665633, 2.017937, 0.021106], [0.016232, 5.80092, 11.94105], [0.027198, 5.819328, 14.880644], [0.024631, 5.813323, 17.814912], [2.762613, 5.745263, 11.942939], [2.758555, 5.74618, 14.880644], [2.760355, 5.750284, 17.81399], [2.759541, 5.75254, 0.022048], [0.057796, 9.577572, 11.988801], [0.077261, 9.598287, 14.880644], [0.072133, 9.591658, 17.81099], [2.662724, 9.711313, 12.012508], [2.623086, 9.738308, 14.880644], [2.628561, 9.728075, 17.802481], [2.658505, 9.717456, -0.050089], [4.206693, 0.090682, 10.516482], [4.201839, 0.074996, 13.412208], [4.198749, 0.071037, 16.345765], [4.196535, 0.03835, 19.22952], [1.546344, 3.722763, 13.420524], [1.543709, 3.716749, 16.345765], [1.54724, 3.738156, 19.269313], [4.041603, 3.845585, 10.455539], [4.048796, 3.840865, 13.41222], [4.049428, 3.843397, 16.345765], [4.043815, 3.847052, 19.29192], [-1.262964, 7.703819, 13.416685], [-1.263675, 7.722111, 16.345765], [-1.263042, 7.698024, 19.28445], [1.219846, 7.771731, 10.479265], [1.238077, 7.839101, 13.418877], [1.242045, 7.848759, 16.345765], [1.236472, 7.835413, 19.280366], [-1.407599, 11.512884, 13.42615], [-1.412996, 11.494471, 16.345765], [-1.415303, 11.519968, 19.276274], [2.883371, 3.901767, 11.940568], [2.879989, 3.889404, 14.880644], [2.879616, 3.899472, 17.816367], [-0.107892, 7.652263, 11.943784], [-0.094235, 7.676104, 14.880644], [-0.100345, 7.667118, 17.814616], [-0.113308, 7.652816, 0.021166], [1.341378, 1.838746, 10.484398], [1.338833, 1.804768, 13.418627], [1.337631, 1.789571, 16.345765], [1.34283, 1.817975, 19.271827], [1.443093, 9.768081, 13.431168], [1.448122, 9.775937, 16.345765], [1.444685, 9.751449, 19.259417], [4.257796, 1.074855, 11.966609], [4.25369, 1.042102, 14.880644], [4.253873, 1.051491, 17.799973], [-1.455112, 10.537851, 11.968693], [-1.467937, 10.523406, 14.880644], [-1.468837, 10.528315, 17.816209], [-1.455635, 10.542918, -0.004033], [-0.02939, 4.725959, 10.463203], [-0.024271, 4.727296, 13.415435], [-0.022983, 4.72872, 16.345765], [-0.027873, 4.729646, 19.287919], [2.804572, 6.83334, 13.411678], [2.808737, 6.836788, 16.345765], [2.803553, 6.831318, 19.287901]]}}, "run_times": ["r²SCAN relaxation of a strained layer in the DFT code, 2 runs (20 atoms): 22 to 65 s each on 16 vCPUs (AMD EPYC, Intel Xeon).", "r²SCAN bands and permittivity of a strained layer in the DFT code, 2 runs (20 atoms): 74 to 105 s each on 16 vCPUs (AMD EPYC).", "r²SCAN, HSE06, dielectric-dependent hybrid and spin–orbit levels of a strained layer in the DFT code, 2 runs (20 atoms): 65 to 122 s each on 16 vCPUs (AMD EPYC).", "r²SCAN relaxation of the superlattice (140 atoms): 119 s on 16 vCPUs (Intel Xeon)."]}